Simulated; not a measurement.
{"title": "Electromigration: the electrons' wind on Si as it jumps into a vacancy of Zr2Si", "method": "Plane-wave PAW DFT, at 570 eV with a Fermi–Dirac smearing of 0.1 eV and no spin–orbit coupling, in a cell of 96 sites at the cold lattice. r²SCAN relaxed this named jump's ends, from shaken starts, and its path, by a nudged elastic band of five images that also tried three routes to the side, and searched its start and top for lower electronic states. Other routes through the crystal weren't searched here. On a spline through that band, and with no further relaxation, 9 images (half of them by symmetry) gave self-consistent Hamiltonians on 4×4×4 k-points, which the program projected on s, p and d orbitals on 2×2×2. The highest energy is that of a parabola through the top three. The wind is from our own script, and not from that program. It sets each Hamiltonian into the infinite crystal, solves for the scattered waves at the Fermi level (broadened by 0.06 eV) to all orders, fills them as a current would with one relaxation time for all, and sums their work on the atom and its yielding neighbours. Between images it interpolates the Hamiltonians by a cubic, and takes more points of that wherever the force peaks. PBEsol, RPBE and LAK take the same path, scaled to each one's own volume of the crystal, and start from the same spin state. This is a jump in the bulk, whereas atoms in a thin line mostly move along its boundaries and faces. LAK's energies aren't given.", "our tests": "From cells of 64 sites to ones of 108 or 125, r²SCAN's K changed by 1 to 11% for the own atoms of Al, Cu and Mo, by 9 µΩ·cm (over half of a value near zero) for Rh's, and by 40% for Ni in NiAl. From about 100 sites to twice as many, it changed by 7% for that jump and by 4% for one of Al in CuAl2. Twice as many images changed it by 2% or less for Mn in Cu and Nb in Al3Nb, by 3 and 12 µΩ·cm (17% and nearly all, of values near zero) for Ir in IrAl and Rh in RhSi, and by 6 to 48% for Co in Cu, Rh, Ir, W and Co2Si, whose electronic state seems to switch on the way. A band of 11 images changed it by at most 5% in five crooked jumps, and twice the broadening raised Mo's by 11%. On unrelaxed jumps in PBEsol, a rough second route through the program's own linear response gave the force at the top within about 15% in Cu and Al and 35% in Mo. The single relaxation time is untested, and matters most where electrons and holes nearly cancel.", "lab check": "This method missed its lab check. Against 14 firmly measured effective charges times resistivities, nearly all in noble or simple metals, the main method had the wrong sign in 1 (sodium, whose cold cell distorted), and erred by a factor of 1.7 on average, with a wrong sign counted as tenfold. Against 14 less certain ones it had the wrong sign in 4, and the factor was 3.3. In transition metals its sign was wrong in 3 of 4. Most measurements include the direct force, and laboratories differ severalfold. We found none for Ru, Mo, Rh, Ir, W or a compound.", "host": {"formula": "Zr2Si", "structure": "CuAl2 type", "space group": "I4/mcm (140)", "a, b and c in r²SCAN, Å": [6.627, 6.627, 5.302]}, "jump": {"sites": "from the Si site to another", "length, Å": 2.65, "in units of a, b and c": [0.0, 0.0, -0.5], "its path, in r²SCAN": "With its copies this jump leads only along chains."}, "result": {"about": "K is the current's work over the whole jump, divided by the jump's length, the charge e and the current density. It's negative where the atom is pushed along the electrons' flow, towards the anode, and K over the metal's resistivity is the wind's part of this jump's effective charge Z*. The field's direct force isn't in it. An element's measured Z* combines all the jumps that carry it through the crystal, and a solute's also has the flow of vacancies around it.", "the wind's coefficient K, in µΩ·cm, for a current along the jump": {"r²SCAN": 374, "PBEsol": 407, "RPBE": 344, "LAK": 352}, "K with the Fermi level 0.05 eV lower and higher, in r²SCAN": [492, 309], "direction": "As calculated, with the current along the jump, the wind pushes it against the electrons' flow in each method, and their range is 17% of their mean. K's real sign may be the opposite, since this method often had the wrong sign against the few, uncertain measurements in transition metals. This record's doubts may reach the sign too.", "the size of its mean force at 10 MA/cm², in r²SCAN, eV/µm": 0.37, "the highest energy over the start, with no current, eV": {"r²SCAN": 1.61, "PBEsol": 1.62, "RPBE": 1.52}, "rates": {"about": "The common logarithm of (kT/h) exp(−E/kT), per second, for this jump once the vacancy is there, with the highest energy as E. The prefactor is assumed, so it may be a power of ten or two off. In our tests, larger cells changed such barriers by up to 7%, or by up to about 2.5 powers of ten at 105 °C.", "105 °C": {"r²SCAN": -8.6, "PBEsol": -8.7, "RPBE": -7.4}, "400 °C": {"r²SCAN": 1.1, "PBEsol": 1.0, "RPBE": 1.8}}}, "along the path, in r²SCAN": {"the atom's progress along the jump at each image, Å": [-0.06, 0.24, 0.58, 0.95, 1.33, 1.7, 2.07, 2.42, 2.71], "energy at each image, eV": [0.0, 0.24, 0.79, 1.37, 1.61, 1.37, 0.79, 0.24, 0.0], "K in each stretch between images, µΩ·cm": [74, 417, 501, 383, 384, 501, 417, 74], "its nearest atoms in r²SCAN, Å": {"at the start": ["1 Si at 2.58", "4 Zr at 2.81", "4 Zr at 2.82"], "at the top": ["4 Zr at 2.65"]}, "the whole defect's resistivity, µΩ·cm per at.%": {"by our script, with Ziman's formula, along the jump": {"at the start": 20.4, "at the middle image": 35.6}, "at the start, as a mean over directions": {"by that formula": 27.9, "by the program's own solver, in r²SCAN": 15.5}}}, "doubts": ["Some of these results are doubtful; see the notes after them."], "series": ["The electrons' wind on the host atoms in conductors for wiring"], "structures, in r²SCAN": {"crystal": {"primitive vectors, Å": [[0.0, 0.0, -5.3025], [3.3133, -3.3133, -2.6512], [-3.3133, -3.3133, 2.6512]], "atoms, Å": ["Zr 1.0452 -2.2681 -2.6512", "Zr -1.0452 -2.2681 0", "Zr 1.0452 -4.3585 -5.3025", "Zr -1.0452 -4.3585 -2.6512", "Si 0 0 -1.3256", "Si 0 0 -3.9768"], "supercell, in primitive vectors": [[0, 2, 2], [-2, 2, -2], [-1, 0, 2]]}, "the jump's two sites, Å": [[0.0, -0.0, -1.3256], [0.0, -0.0, -3.9768]], "the atom and its nearest at the start, from its first site": ["Si 0.001 0 0.062", "Si 0 0 2.64", "Zr 2.274 -1.047 1.338", "Zr -2.275 1.047 1.336", "Zr 1.048 2.274 1.337", "Zr -1.048 -2.274 1.336", "Zr -2.235 -1.045 -1.304", "Zr 2.236 1.045 -1.305", "Zr 1.045 -2.237 -1.306", "Zr -1.045 2.236 -1.305", "Zr 4.357 1.048 1.318", "Zr 2.269 1.044 3.988", "Zr -1.044 2.27 3.989", "Zr -2.269 -1.044 3.989", "Zr 1.044 -2.27 3.988", "Zr 1.049 -4.357 1.319", "Zr -4.357 -1.048 1.319", "Zr -1.049 4.357 1.319"], "the atom and its nearest at the top, from its first site": ["Si 0 0 -1.325", "Zr -2.415 -1.097 -1.325", "Zr 2.415 1.097 -1.326", "Zr 1.095 -2.418 -1.326", "Zr -1.095 2.417 -1.325", "Zr -2.232 1.045 1.294", "Zr -2.231 1.045 -3.946", "Zr 2.231 -1.045 1.295", "Zr 2.232 -1.045 -3.946", "Zr -1.045 -2.232 1.295", "Zr -1.045 -2.232 -3.947", "Zr 1.045 2.232 1.296", "Zr 1.045 2.232 -3.946", "Si 0 0 -5.331", "Si 0 0 2.68", "Zr -1.066 -4.382 -1.326", "Zr 1.066 4.382 -1.326", "Zr -4.383 1.066 -1.326", "Zr 4.383 -1.066 -1.326"]}, "notes_on_the_results": {"doubts": ["Our script's resistivity of the defect at rest is 80% above that of the program's own solver, so its models or its single relaxation time may not suit this case."]}, "run_times": ["r²SCAN relaxation of the perfect crystal (6 atoms): 19 s on 8 vCPUs (Intel Xeon).", "r²SCAN relaxations and nudged elastic band in the DFT code (95 atoms): 3,568 s on 16 vCPUs (AMD EPYC 9R45).", "r²SCAN single points along a jump, with their models in local orbitals, in the DFT code (95 atoms): 1,695 s on 16 vCPUs (Intel Xeon 6975P-C).", "PBEsol stresses of the perfect crystal, for its volume, in the DFT code (6 atoms): 87 s on 8 vCPUs (Intel Xeon).", "PBEsol single points along a jump, with their models in local orbitals, in the DFT code (95 atoms): 1,324 s on 16 vCPUs (AMD EPYC).", "RPBE stresses of the perfect crystal, for its volume, in the DFT code (6 atoms): 87 s on 8 vCPUs (Intel Xeon).", "RPBE single points along a jump, with their models in local orbitals, in the DFT code (95 atoms): 871 s on 16 vCPUs (AMD EPYC 9R45).", "LAK stresses of the perfect crystal, for its volume, in the DFT code (6 atoms): 60 s on 8 vCPUs (AMD EPYC).", "LAK single points along a jump, with their models in local orbitals, in the DFT code (95 atoms): 1,619 s on 16 vCPUs (Intel Xeon 6975P-C).", "r²SCAN residual resistivity in the DFT code (95 atoms): 263 s on 16 vCPUs (Intel Xeon 6975P-C)."]}